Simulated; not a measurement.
{"formula": "Ni5InSi", "space_group": "P4/mmm", "property": "optical response and colour of a metal", "method": {"name": "r²SCAN", "program": "dft", "known_error": "In our tests on 21 metals, its reflectance near 633 nm missed the measured one by 4 percentage points in the median, but by 19 to 28 in copper, TiN and AuAl₂, and in an earlier test by 38 in VN."}, "notes": ["The spectrum is that of independent particles, without local fields or spin–orbit coupling. The free electrons' damping isn't calculated, but taken as 0.1 eV. The transitions between bands are smeared by 0.1 eV, and their lifetimes, which would smooth peaks and dips, are left out.", "A reflectance is a flat surface's at normal incidence, and the colour is that of its mirror reflection in daylight. They and ε are means over polarisations. The film is free-standing and has that mean ε, and the sunlight is AM1.5G. The sphere is far smaller than the wavelength, and a value for a range is a mean over photon energy.", "The lowest plasmon is taken as the first energy at which ε₁ rises through zero with an ε₂ under 2, or under 5 if that zero is sharp. The strongest peak of energy loss can lie far higher. Over 8 eV ε₁ often grazes zero, so the plasmon can be many eV wide, and another zero could have counted. Its energy hasn't been tested against measurement."], "values": {"unscreened_plasma_energy_of_free_electrons_eV": 4.03, "least_unscreened_plasma_energy_over_polarisations_eV": 3.87, "polarisation_of_plasmon_and_onset": "along c", "lowest_plasmon_eV": 15.04, "interband_onset_eV": null, "reflectance_percent": {"450 nm": 49, "550 nm": 59, "633 nm": 63, "650 nm": 64}, "permittivity_at_633_nm": {"ε1": -8.8, "ε2": 17}, "interband_ε2": {"0.5 eV": 70, "0.75 eV": 61, "1 eV": 41, "1.25 eV": 47, "1.5 eV": 33, "2 eV": 16, "3 eV": 9.6, "5 eV": 6.3}, "plasmonic_quality_−ε1/ε2_at_633_nm": 0.52, "colour_CIELAB": {"L*": 81, "a*": 0, "b*": 10, "C*": 10}, "sunlight_absorbed_by_an_opaque_piece_percent": 37, "daylight_through_a_10_nm_film_percent": 29, "width_of_hyperbolic_range_eV": 0.0, "absorption_of_a_small_sphere_in_water_um2_per_um3": {"400 to 700 nm": 21, "700 to 1350 nm": 3.8}, "mean_interband_ε2_from_800_to_2500_nm": 48}, "structure": {"cell": {"a": 3.698, "c": 6.346}, "sites": [["Ni", "1a", 0, 0, 0], ["Ni", "4i", 0, 0.5, 0.2946], ["In", "1c", 0.5, 0.5, 0], ["Si", "1b", 0, 0, 0.5]], "relaxed_in": "r²SCAN", "starting_structure": "a calculated one from the Alexandria database"}, "ground_state": {"method": "r²SCAN", "program": "dft", "energy_above_hull_meV_per_atom": 109, "magnetic_order": "none"}, "notes_on_the_results": {"notes": ["The free electrons' plasma energy is 4.03 eV (3.9 across c and 4.3 along c). The plasmon is given for light polarised along c, where the crystal conducts best. That polarisation's ε₁ first rises through zero at 0.58 eV, but with an ε₂ of 57 that is too damped to count as a plasmon. The lowest zero that is sharp, or has little loss, is the plasmon at 15.04 eV.", "Up to 8 eV, the mean ε₂ of the transitions between bands has a local peak of 77 at 0.4 eV. For light polarised along c, the ε₂ of the transitions between bands is already over 1 at 0.3 eV, the lowest energy that is looked at, so no onset is given. A clear window, in which it stays under 1 just above the plasmon, is looked for only where the plasmon lies under 5 eV.", "At 633 nm, depending on the polarisation, it reflects 64% across c and 61% along c, a contrast of 3 points.", "The absorption of a small sphere of it in water has no strong, clear peak between 0.5 and 5 eV, but rises to 65 μm² per μm³ by 5 eV. The sphere's plasmon needs ε₁ near −3.5 and a small ε₂.", "From 4.57 eV to 5.33 eV, ε₁ is negative for one polarisation and positive for another, and that is the widest of several such stretches. But to count as hyperbolic it has to be larger in size than ε₂ in both, and no such range is 0.05 eV wide. Within that stretch it comes nearest at 5.04 eV, where ε is −1.3 + 6.4i across c and 2.0 + 5.5i along c."]}, "run_times": {"this_property": ["r²SCAN single point with independent-particle optics (7 atoms, 720 k-points, 180-point k-mesh for the optics, 109 bands, k·p interpolation between the k-points): 77 s on 4 vCPUs (Intel Xeon)."]}}